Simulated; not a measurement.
{"formula": "Fe2CoPt8", "space_group": "C2/m", "property": "magnetic ground state among collinear orders", "method": {"name": "r²SCAN", "program": "dft", "known_error": "On metals of V to Ni other than oxides and halides in our tests, it told rightly whether a magnet has a net moment or is an antiferromagnet in 82 of 96, made strong magnets' net moments 14% too large on average, and gave moments to 13 of 22 that have no magnetic order. Its competing phases and elements may have used any of our builds. Put on one zero, their energies agreed within 0.13 meV per atom in nine of ten, but about one magnetic run in fifty ended in another state."}, "notes": ["The moments are spins alone, and a site's is that within a sphere whose radius is about 0.4 of its atom's shortest bond.", "A label such as Pt1 counts that element's sites, in the structure's order.", "The values with spin–orbit coupling rest on a further run, with no atom moved and the spins started along c. All the others leave it out.", "Moments that are too large can reverse the polarisation's sign, as they do in iron.", "r²SCAN puts the magnetic metals Cr, Fe and Co too low in energy beside many of their compounds, so one that has been made can seem unstable, most of all where that element is among its competing phases.", "In our tests r²SCAN made most magnetic metals' net moments too large, a few by over half. A weak moment can be several times too large, and even a large one may not be real."], "caution": "Some of these results are doubtful; see the notes after them.", "structure": {"cell": {"a": 13.86, "b": 3.91, "c": 6.16, "beta": 106.22}, "sites": [["Fe", "4i", 0.2753, 0, 0.353], ["Co", "2a", 0, 0, 0], ["Pt", "4i", 0.0986, 0, 0.4543], ["Pt", "4i", 0.1804, 0, 0.9164], ["Pt", "4i", 0.3592, 0, 0.8054], ["Pt", "4i", 0.4542, 0, 0.2708]], "relaxed_in": "r²SCAN", "starting_structure": "a calculated one from the Alexandria database"}, "values": {"magnetic_order": "ferromagnetic", "kind_of_order_is_decided_in_this_method": true, "net_moment_μB_per_formula_unit": 11.53, "magnetisation_T": 0.84, "site_moments_μB": {"Fe": 3.44, "Co": 2.26, "Pt1": 0.39, "Pt2": 0.34, "Pt3": 0.36, "Pt4": 0.33}, "spin_polarisation_at_fermi_level_percent": -39, "with_spin_orbit": {"sizes_of_spin_moments_μB": {"Fe": 3.42, "Co": 2.24, "Pt": 0.32}, "net_spin_moment_μB_per_formula_unit": 11.22}, "without_it_on_the_same_k_points": {"sizes_of_spin_moments_μB": {"Fe": 3.43, "Co": 2.26, "Pt": 0.35}, "net_spin_moment_μB_per_formula_unit": 11.47}, "list_of_orders": [{"order": "parallel spins", "energy_meV_per_magnetic_atom": 0}, {"order": "spins opposed in none of the Fe–Fe pairs at 2.88 Å, none of the Co–Fe pairs at 3.83 Å and all of the Fe–Fe pairs at 4.64 Å", "energy_meV_per_magnetic_atom": 65}, {"order": "spins opposed in all of the Fe–Fe pairs at 2.88 Å, all of the Co–Fe pairs at 3.83 Å and all of the Fe–Fe pairs at 4.64 Å", "energy_meV_per_magnetic_atom": 71}, {"order": "Co opposed to Fe (spins opposed in none of the Fe–Fe pairs at 2.88 Å, all of the Co–Fe pairs at 3.83 Å and none of the Fe–Fe pairs at 4.64 Å)", "energy_meV_per_magnetic_atom": 81}]}, "ground_state": {"method": "r²SCAN", "program": "dft", "energy_above_hull_meV_per_atom": 50}, "notes_on_the_results": {"notes": ["By their coarse meshes of k-points, the list's energies can be several meV off.", "The polarisation is averaged over about 0.1 eV, and is negative since it favours the minority spin.", "This is the lowest state found from 17 collinear starts. The list's distances and energies, per Fe or Co atom, are from rougher runs with fewer k-points, on the structure relaxed from parallel spins. With the two compared states relaxed and with the full k-points, the best other state lies 63 meV per Fe or Co atom higher. The list leaves out further states, from +79 up."]}}